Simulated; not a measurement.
{"formula": "Ba4Ce3O10", "space_group": "I4/mmm", "property": "relaxed structure and formation energy", "method": {"name": "r²SCAN", "program": "dft", "known_error": "On oxides and halides in our tests, it missed measured formation enthalpies by 0.07 eV per atom and volumes by 1% on average. Its competing phases and elements may have used any of our builds. Put on one zero, their energies agreed within 0.13 meV per atom in nine of ten, but about one magnetic run in fifty ended in another state."}, "notes": ["A learned potential took the relaxation's first steps, and DFT finished it. No distortion of lower symmetry was looked for, except any that an order of spins or orbitals brings, so the crystal may be unstable against one.", "The hull is built from a list of measured and predicted phases of these elements, in the same method. Most of those were relaxed by a learned potential and then loosely by DFT, which in a few left the potential's cell as it was.", "A label such as Ba1 counts that element's sites, in the structure's order.", "The formation energy is relative to bcc Ba, fcc Ce and O₂ molecules.", "Our list of phases has no other structure of this formula, so none was compared.", "The gap in r²SCAN is typically 20 to 30% too narrow, by our tests."], "values": {"formation_energy_eV_per_atom": -3.318, "energy_above_hull_meV_per_atom": 36, "cohesive_energy_eV_per_atom": 6.17, "band_gap_eV": 2.68, "gap_is_direct": true, "least_direct_gap_eV": 2.68, "density_g_per_cm3": 6.09, "volume_Å3_per_atom": 18.13, "magnetic_order": "none", "dimensions_of_bonding": 3, "is_polar": false, "nearest_neighbours_Å": {"Ce–O": 2.22, "Ba–O": 2.52}, "neighbours": {"Ba1": "9 O (1 at 2.52, 4 at 2.97 and 4 at 3.16 Å)", "Ba2": "12 O (4 at 3.12, 4 at 3.14 and 4 at 3.15 Å) [BaO₁₂ cuboctahedron]", "Ce1 and Ce2": "6 O at 2.22 to 2.23 Å [CeO₆ octahedron]", "O1, O2 and O4": "2 Ce at 2.22 to 2.23 Å (177 to 180° apart) and 4 Ba at 2.97 to 3.15 Å", "O3": "1 Ce at 2.23 Å and 5 Ba (1 at 2.52 and 4 at 3.16 Å)"}, "shortest_distances_of_other_pairs_Å": {"Ba–Ce": 3.68}, "lowest_mixture_of_other_formulas": [{"formula": "BaCeO3", "space_group": "Pnma", "share_of_atoms": 0.588, "formation_energy_eV_per_atom": -3.428, "structure_is_from": "the Materials Project"}, {"formula": "Ba2CeO4", "space_group": "Pbam", "share_of_atoms": 0.412, "formation_energy_eV_per_atom": -3.248, "structure_is_by_analogy": true}], "energy_above_that_mixture_meV_per_atom": 36}, "structure": {"cell": {"a": 4.45, "c": 31.136}, "sites": [["Ba", "4e", 0, 0, 0.2954], ["Ba", "4e", 0, 0, 0.4297], ["Ce", "2a", 0, 0, 0], ["Ce", "4e", 0, 0, 0.143], ["O", "4c", 0, 0.5, 0], ["O", "4e", 0, 0, 0.0713], ["O", "4e", 0, 0, 0.2145], ["O", "8g", 0, 0.5, 0.1413]], "relaxed_in": "r²SCAN", "before_relaxation": {"source": "a calculated one from the Alexandria database", "space_group": "I4/mmm", "cell": {"a": 4.481, "c": 31.4}, "sites": [["Ba", "4e", 0, 0, 0.2957], ["Ba", "4e", 0, 0, 0.4299], ["Ce", "2a", 0, 0, 0], ["Ce", "4e", 0, 0, 0.1428], ["O", "4c", 0, 0.5, 0], ["O", "4e", 0, 0, 0.0711], ["O", "4e", 0, 0, 0.2138], ["O", "8g", 0, 0.5, 0.1415]]}}, "notes_on_the_results": {"notes": ["Through its 9 O, Ba1 shares faces with 5 Ba and 4 Ce, edges with 4 Ba, and corners with 8 Ba and 1 Ce. Through its 12 O, Ba2 shares faces with 6 Ba and 8 Ce, and corners with 12 Ba. Through its 6 O, Ce1 shares faces with 8 Ba, and corners with 6 Ce (Ce–O–Ce 180°). Through its 6 O, Ce2 shares faces with 8 Ba, and corners with 1 Ba and 5 Ce (Ce–O–Ce 177 to 180°).", "The relaxed crystal is itself among the listed phases, one from Alexandria.", "No moments survive from a start with parallel spins.", "The band gap is direct, at the zone-boundary point k = (0, 0, 1). Here k is in the reciprocal axes of the conventional cell."]}, "run_times": {"relaxation_and_ground_state": ["The learned potential PET-MAD, first guess at the structure, which DFT may not use (17 atoms): 16 s on 4 vCPUs (AMD EPYC).", "r²SCAN single point, 2 runs (17 atoms): 10 s (25 k-points, spin-polarised) and 24 s (144 k-points) on 4 vCPUs.", "r²SCAN relaxation (17 atoms, 25 k-points, 6 steps): 10 s on 4 vCPUs (AMD EPYC 9R45).", "r²SCAN single point with band energies, 4 runs (17 atoms, 25 k-points): from 10 s (bands at 4 k-points) to 26 s (bands at 49 k-points) on 4 vCPUs (Intel Xeon), summing to 69 s.", "Together these used 8.6 vCPU-minutes."]}}